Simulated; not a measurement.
{"material": "Fddd TiSi₂(010) on Fm-3m YH₂(111)", "family": "joints between two conductors", "design": {"substrate": "YH2", "film": "TiSi2", "fit": 1}, "method": "One abrupt interface between two stoichiometric slabs in vacuum, at 0 K, with the film strained to the substrate. Indices are on the axes of each space group's standard setting. Each crystal was relaxed beforehand in r²SCAN+rVV10 in VASP. The learned potential PET-MAD ranked its faces and endings, and with D3 chose the arrangement, and but for magnetic metals and some other magnets set the film's thinning and inner displacements and each slab's far face, which DFT holds as they are. r²SCAN+rVV10 in our DFT code (PAW, 480 eV, dipole correction) relaxed up to 6 Å on each side of the interface, and the same atoms of each slab alone, for up to three pairs of endings. The values are those of the pair with the highest work of separation less the cost of its two cuts, which is the potential's less what the bare slabs gain in DFT.", "check_against_measurements": {"summary": "The works were compared with published values for 30 pairs. The 6 pairs of solid elements, whose values rest on estimated surface energies, were 0.27 J/m² off (root mean square), but the 24 of a metal on a carbide, nitride or boride, mostly measured as liquid drops and then raised by 28% (the median by which the solid metals' calculated surface energies exceed their liquids' measured surface tensions), were 1.3 J/m² too high on average, and their differences hardly beat predicting none (1.15 against 1.26 J/m²). The work functions of 41 faces, nearly all of elements, were 0.31 eV off, and 0.11 eV too low on average. Works between other compounds, and the distance, are unchecked. About a fifth of the library was added after this comparison: most of its magnets, ordered alloys and semimetals, every crystal of over 24 atoms, and those with Pr, Nd or a noble gas.", "properties": {"work of separation": {"bar": "missed, with an error in a change of 1.18 J/m², against a bar of 0.45 and 1.44 for predicting no change", "least_change_taken_as_resolved": "1.45 J/m²"}, "contact potential": {"bar": "missed, with an error in a change of 0.41 eV, against a bar of 0.30 and 0.82 for predicting no change", "least_change_taken_as_resolved": "0.45 eV"}}}, "warnings": ["Nothing tests how far the two crystals would react in time, or whether this interface could be grown. Other faces, endings or oxygen contents can give very different values."], "caution": "Some of these results are doubtful; see the notes after them.", "substrate": {"formula": "YH2", "space_group": "Fm-3m", "lattice_lengths_A": [5.192, 5.192, 5.192], "face": "(111)", "cells_in_the_ending": 1, "outer_planes_before_relaxing": "H, Y at 0.7 Å, H at 1.5 Å, H at 3.0 Å", "on_the_relaxed_bare_face": "each element's outermost atom lies at a depth of 0.0 Å for H and 0.9 Å for Y", "bare_work_function_eV": 2.91}, "film": {"formula": "TiSi2", "space_group": "Fddd", "lattice_lengths_A": [4.777, 8.226, 8.508], "face": "(010)", "cells_in_the_ending": 1, "outer_planes_before_relaxing": "Si, Ti at 0.7 Å, Si at 1.4 Å, Si at 2.1 Å", "on_the_relaxed_bare_face": "each element's outermost atom lies at a depth of 0.0 Å for Si and 0.6 Å for Ti", "note": "The lattice lengths are the unstrained crystal's, and the bare levels the strained film's.", "bare_work_function_eV": 4.51}, "fit": "4 cells of TiSi₂(010) on 7 of YH₂(111), with [101] along [2-31], in 81.7 Å² and 156 atoms; the film is strained by +1.7% and −1.1% in the plane and +0.3% along its normal", "values": {"work_of_separation_J_per_m2": 1.75, "shortest_distance_across_A": 1.93, "contact_potential_eV": 1.59}, "standard_errors": {}, "definitions": {"work_of_separation_J_per_m2": "The energy to part the interface into two relaxed slabs, with the film still strained.", "shortest_distance_across_A": "The shortest distance between an atom of the substrate and one of the film.", "contact_potential_eV": "The film's work function less the substrate's, on the bare faces that join."}, "search": ["the learned potential PET-MAD, with D3's dispersion, relaxed 32 placings, and has a work of separation of 2.10 J/m² for this one", "YH₂ ends, before relaxing and in one cell of its face, in H, Y at 0.7 Å, H at 1.5 Å, H at 3.0 Å", "TiSi₂ ends, before relaxing and in one cell of its face, in Si, Ti at 0.7 Å, Si at 1.4 Å, Si at 2.1 Å"], "other_endings": [], "bonding": "shortest distance across 1.93 Å (Ti–H, the film's atom first); contacts within 1.17 times their covalent radii and 0.7 Å of both atoms' shortest: Ti–H 3.7 per nm² at 1.93–2.05 Å, Si–Y 14.7 per nm² at 2.82–3.43 Å, Ti–Y 1.2 per nm² at 3.37 Å", "structure": {"cell_A": [[-1.836, 9.538, 0.0], [-7.342, -6.358, 0.0], [0.0, 0.0, 38.4]], "symbols": "H Y H H Y H H Y H H Y H H Y H H Y H H Y H H Y H H Y H H Y H H Y H H Y H H Y H H Y H H Y H H Y H H Y H H Y H H Y H H Y H H Y H H Y H H Y H H Y H H Y H H Y H H Y H H Y H Si Ti Si Si Ti Si Si Ti Si Si Ti Si Si Ti Si Si Ti Si Si Ti Si Si Ti Si Si Ti Si Si Ti Si Si Ti Si Si Ti Si Si Ti Si Si Ti Si Si Ti Si Si Ti Si Si Ti Si Si Ti Si Si Ti Si Si Ti Si Si Ti Si Si Ti Si Si Ti Si Si Ti Si", "substrate_atoms": 84, "positions_from_the_learned_potential_A": [[-5.51, -1.06, 7.48], [-5.52, -3.18, 8.41], [-3.69, -2.12, 9.09], [-5.52, -3.18, 10.61], [-3.68, -2.12, 11.38], [-5.51, -1.06, 12.12], [-3.67, -2.12, 13.63], [-5.5, -1.07, 14.32], [-5.52, -3.18, 15.11], [-5.4, -1.09, 16.56], [-5.61, -3.17, 17.35], [-3.49, -1.7, 18.33], [-7.35, 2.12, 7.48], [-7.35, -0.0, 8.41], [-5.52, 1.06, 9.09], [-7.35, -0.0, 10.61], [-5.52, 1.06, 11.38], [-7.35, 2.12, 12.12], [-5.52, 1.06, 13.62], [-7.35, 2.11, 14.34], [-7.34, -0.0, 15.09], [-7.41, 2.01, 16.56], [-7.27, -0.07, 17.32], [-5.49, 1.06, 17.54], [-3.68, 2.12, 7.48], [-3.68, -0.0, 8.41], [-1.85, 1.06, 9.09], [-3.68, -0.0, 10.61], [-1.84, 1.06, 11.38], [-3.68, 2.12, 12.12], [-1.83, 1.06, 13.63], [-3.67, 2.14, 14.32], [-3.66, 0.01, 14.99], [-3.68, 2.24, 16.56], [-3.62, 0.09, 17.19], [-1.79, 1.05, 17.65], [-5.51, 5.3, 7.48], [-5.52, 3.17, 8.41], [-3.69, 4.24, 9.09], [-5.52, 3.18, 10.61], [-3.68, 4.24, 11.38], [-5.51, 5.3, 12.12], [-3.68, 4.26, 13.65], [-5.49, 5.32, 14.39], [-5.52, 3.19, 15.1], [-5.39, 5.45, 16.71], [-5.57, 3.17, 17.33], [-3.84, 4.16, 18.4], [-7.35, -4.24, 7.48], [-0.01, -0.0, 8.41], [-7.36, 4.24, 9.09], [-0.01, -0.0, 10.61], [-7.35, 4.24, 11.38], [-7.35, -4.24, 12.12], [-7.35, 4.26, 13.65], [-7.37, -4.24, 14.37], [-0.01, -0.0, 15.16], [-7.43, -4.28, 16.63], [-9.15, 3.16, 17.43], [-7.36, 4.25, 16.7], [-1.84, 5.3, 7.48], [-1.84, 3.17, 8.41], [-7.36, -2.12, 9.09], [-1.84, 3.18, 10.61], [-7.35, -2.12, 11.38], [-1.84, 5.3, 12.12], [-7.37, -2.13, 13.65], [-1.86, 5.29, 14.42], [-1.87, 3.17, 15.17], [-2.03, 5.37, 16.73], [-1.85, 3.15, 17.53], [-7.42, -2.12, 16.56], [-1.84, -1.06, 7.48], [-3.68, 6.35, 8.41], [-1.85, 7.41, 9.09], [-3.68, 6.36, 10.61], [-1.84, 7.42, 11.38], [-1.84, -1.06, 12.12], [-1.83, 7.4, 13.64], [-1.82, -1.1, 14.37], [-3.67, 6.36, 15.07], [-1.76, -1.21, 16.69], [-3.68, 6.38, 18.0], [-1.61, 7.28, 18.38], [-7.33, 0.58, 30.92], [-3.99, 1.25, 30.32], [-6.27, 2.15, 29.48], [-5.84, -0.3, 29.14], [-8.14, 0.5, 28.32], [-3.99, 1.3, 27.57], [-6.3, 2.09, 26.97], [-5.84, -0.3, 26.29], [-8.13, 0.5, 25.58], [-4.0, 1.29, 24.94], [-6.3, 2.08, 24.21], [-5.84, -0.3, 23.48], [-8.15, 0.48, 22.93], [-3.99, 1.3, 22.23], [-2.63, 5.27, 21.25], [-5.86, -0.29, 20.69], [-8.2, 0.54, 20.2], [-3.82, 1.33, 19.7], [-2.74, -1.01, 30.92], [-8.58, 2.84, 30.32], [-1.68, 0.56, 29.48], [-3.09, 7.65, 29.14], [-3.56, -1.09, 28.32], [-8.58, 2.89, 27.57], [-1.71, 0.5, 26.97], [-3.09, 7.65, 26.29], [-3.54, -1.09, 25.58], [-8.59, 2.88, 24.94], [-1.71, 0.5, 24.18], [-3.09, 7.65, 23.48], [-3.54, -1.08, 22.92], [-8.61, 2.86, 22.12], [-5.39, -2.55, 21.49], [-3.14, 7.68, 20.84], [-3.58, -1.16, 20.17], [-7.33, 3.0, 19.64], [-3.66, 3.76, 30.92], [-7.66, -1.92, 30.32], [-2.6, 5.33, 29.48], [-2.17, 2.88, 29.14], [-4.47, 3.68, 28.32], [-7.66, -1.88, 27.57], [-2.63, 5.27, 26.97], [-2.17, 2.88, 26.29], [-4.46, 3.68, 25.58], [-7.67, -1.88, 24.94], [-2.63, 5.27, 24.2], [-2.15, 2.89, 23.48], [-4.43, 3.68, 22.94], [-7.69, -1.89, 22.19], [-6.27, 1.95, 21.48], [-2.09, 2.93, 20.75], [-4.52, 3.69, 20.24], [-7.54, -1.89, 19.58], [-6.41, -4.19, 30.92], [-4.91, 6.02, 30.32], [-5.35, -2.62, 29.48], [-6.76, 4.47, 29.14], [-7.23, -4.26, 28.32], [-4.91, 6.07, 27.57], [-5.38, -2.68, 26.97], [-6.76, 4.47, 26.29], [-7.21, -4.27, 25.58], [-4.92, 6.06, 24.94], [-5.38, -2.67, 24.23], [-6.74, 4.48, 23.75], [-7.21, -4.27, 22.95], [-4.9, 6.07, 22.19], [-1.72, 0.53, 21.29], [-6.74, 4.43, 21.43], [-7.04, -4.28, 20.26], [-6.01, 5.84, 19.74]], "relaxed_positions_A": [[-5.51, -1.06, 7.48], [-5.52, -3.18, 8.41], [-3.69, -2.12, 9.09], [-5.52, -3.18, 10.61], [-3.68, -2.12, 11.38], [-5.51, -1.06, 12.12], [-3.67, -2.12, 13.62], [-5.5, -1.08, 14.29], [-5.53, -3.2, 15.11], [-5.44, -1.11, 16.55], [-5.65, -3.2, 17.34], [-3.57, -1.72, 18.31], [-7.35, 2.12, 7.48], [-7.35, -0.0, 8.41], [-5.52, 1.06, 9.09], [-7.35, -0.0, 10.61], [-5.52, 1.06, 11.38], [-7.35, 2.12, 12.12], [-5.52, 1.06, 13.61], [-7.35, 2.09, 14.32], [-7.36, -0.02, 15.07], [-7.41, 2.01, 16.55], [-7.32, -0.06, 17.26], [-5.52, 1.05, 17.53], [-3.68, 2.12, 7.48], [-3.68, -0.0, 8.41], [-1.85, 1.06, 9.09], [-3.68, -0.0, 10.61], [-1.84, 1.06, 11.38], [-3.68, 2.12, 12.12], [-1.84, 1.04, 13.63], [-3.68, 2.14, 14.31], [-3.66, -0.0, 14.98], [-3.69, 2.22, 16.54], [-3.67, 0.07, 17.16], [-1.82, 1.02, 17.57], [-5.51, 5.3, 7.48], [-5.52, 3.17, 8.41], [-3.69, 4.24, 9.09], [-5.52, 3.18, 10.61], [-3.68, 4.24, 11.38], [-5.51, 5.3, 12.12], [-3.69, 4.25, 13.64], [-5.48, 5.34, 14.38], [-5.52, 3.2, 15.1], [-5.42, 5.42, 16.68], [-5.56, 3.16, 17.35], [-3.81, 4.16, 18.38], [-7.35, -4.24, 7.48], [-0.01, -0.0, 8.41], [-7.36, 4.24, 9.09], [-0.01, -0.0, 10.61], [-7.35, 4.24, 11.38], [-7.35, -4.24, 12.12], [-7.35, 4.25, 13.64], [-7.39, -4.25, 14.34], [-0.01, -0.02, 15.17], [-7.43, -4.3, 16.64], [-9.17, 3.13, 17.43], [-7.37, 4.23, 16.71], [-1.84, 5.3, 7.48], [-1.84, 3.17, 8.41], [-7.36, -2.12, 9.09], [-1.84, 3.18, 10.61], [-7.35, -2.12, 11.38], [-1.84, 5.3, 12.12], [-7.37, -2.14, 13.63], [-1.89, 5.29, 14.39], [-1.88, 3.16, 15.18], [-2.01, 5.33, 16.72], [-1.86, 3.13, 17.52], [-7.43, -2.14, 16.53], [-1.84, -1.06, 7.48], [-3.68, 6.35, 8.41], [-1.85, 7.41, 9.09], [-3.68, 6.36, 10.61], [-1.84, 7.42, 11.38], [-1.84, -1.06, 12.12], [-1.83, 7.39, 13.63], [-1.81, -1.11, 14.36], [-3.68, 6.35, 15.24], [-1.8, -1.18, 16.66], [-3.7, 6.36, 17.79], [-1.62, 7.29, 18.33], [-7.29, 0.61, 30.95], [-3.96, 1.28, 30.35], [-6.23, 2.18, 29.51], [-5.81, -0.28, 29.17], [-8.11, 0.53, 28.36], [-3.96, 1.32, 27.6], [-6.26, 2.11, 27.01], [-5.81, -0.27, 26.32], [-8.1, 0.52, 25.61], [-3.97, 1.32, 24.97], [-6.26, 2.1, 24.24], [-5.81, -0.27, 23.51], [-8.11, 0.52, 22.92], [-3.96, 1.33, 22.22], [-2.59, 5.26, 21.38], [-5.83, -0.3, 20.71], [-8.16, 0.55, 20.18], [-3.8, 1.34, 19.67], [-2.71, -0.98, 30.95], [-8.55, 2.87, 30.35], [-1.65, 0.59, 29.51], [-3.05, 7.67, 29.17], [-3.52, -1.06, 28.36], [-8.55, 2.91, 27.6], [-1.68, 0.52, 27.01], [-3.05, 7.68, 26.32], [-3.51, -1.07, 25.61], [-8.56, 2.91, 24.97], [-1.68, 0.53, 24.21], [-3.06, 7.68, 23.5], [-3.51, -1.06, 22.91], [-8.58, 2.89, 22.12], [-5.33, -2.54, 21.51], [-3.1, 7.68, 20.79], [-3.53, -1.13, 20.15], [-7.35, 3.04, 19.63], [-3.62, 3.78, 30.95], [-7.63, -1.9, 30.35], [-2.56, 5.36, 29.51], [-2.14, 2.9, 29.17], [-4.44, 3.71, 28.36], [-7.63, -1.86, 27.6], [-2.59, 5.29, 27.01], [-2.14, 2.91, 26.32], [-4.43, 3.7, 25.61], [-7.64, -1.86, 24.97], [-2.6, 5.29, 24.23], [-2.12, 2.91, 23.52], [-4.4, 3.7, 22.96], [-7.63, -1.87, 22.18], [-6.25, 1.95, 21.48], [-2.04, 2.94, 20.72], [-4.47, 3.68, 20.26], [-7.59, -1.88, 19.58], [-6.38, -4.16, 30.95], [-4.88, 6.05, 30.35], [-5.32, -2.59, 29.51], [-6.73, 4.49, 29.17], [-7.19, -4.24, 28.36], [-4.88, 6.09, 27.6], [-5.35, -2.66, 27.01], [-6.72, 4.5, 26.32], [-7.18, -4.25, 25.61], [-4.89, 6.09, 24.97], [-5.35, -2.64, 24.26], [-6.72, 4.51, 23.75], [-7.18, -4.25, 22.94], [-4.86, 6.09, 22.17], [-1.68, 0.55, 21.33], [-6.67, 4.43, 21.42], [-6.99, -4.25, 20.25], [-6.0, 5.82, 19.7]], "largest_force_eV_per_A": 0.07}, "notes_on_the_results": {"warnings": ["The joined cell has rearranged, moving an atom of H in YH₂ by 1.6 Å and an atom of Si in TiSi₂ by 1.2 Å, and another search could end elsewhere."]}, "run_times": ["structure search with the learned potential PET-MAD and D3 (156 atoms): 391 s on 16 vCPUs (AMD EPYC).", "r²SCAN+rVV10 relaxation of a slab in our DFT code, 3 runs (72 to 156 atoms): 67 to 119 s each on 16 vCPUs (AMD EPYC, Intel Xeon).", "r²SCAN+rVV10 single point of a slab in our DFT code, 3 runs (72 to 156 atoms): 40 to 176 s each on 16 vCPUs (AMD EPYC)."]}